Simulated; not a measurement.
{"formula": "BaCa2F6", "space_group": "C2/m", "property": "elastic stiffness", "method": {"name": "r²SCAN, from the stresses under strains of about 1% with the atoms relaxed, at 0 K", "program": "dft", "known_error": "In our tests of r²SCAN on semiconductors and insulators without moments, the bulk modulus was typically 6% from the measured one (167 crystals), and the shear modulus 4%, mostly too high (57)."}, "notes": ["The constants are the independent ones, in Voigt's notation, with x along a and y in the plane of a and b.", "The first three moduli are a polycrystal's, as Hill's means of Reuss's and Voigt's bounds, and they give the sound speeds and the Debye temperature. The hydrostatic bulk modulus is a single crystal's, in the limit of zero pressure. The minimum conductivity is Cahill's estimate of what vibrations alone would carry in the same solid fully disordered, at high temperature, and isn't the crystal's.", "An elastically stable crystal can still have unstable vibrations.", "The remaining notes are on the crystal's structure and ground state.", "The gap of a halide in r²SCAN is typically 25 to 35% too narrow, by our tests."], "caution": "Some of these results are doubtful; see the notes after them.", "values": {"bulk_modulus_GPa": 40.4, "shear_modulus_GPa": 14.1, "young_modulus_GPa": 37.9, "poisson_ratio": 0.34, "elastically_stable": true, "elastic_constants_GPa": {"C11": 63.3, "C12": 26.0, "C13": 33.3, "C22": 91.9, "C23": 14.5, "C33": 62.9, "C44": 20.3, "C55": 26.7, "C66": 4.2, "C15": 2.2, "C25": 5.2, "C35": -4.5, "C46": 5.6}, "density_g_per_cm3": 3.18, "hydrostatic_bulk_modulus_GPa": 40.2, "bulk_modulus_bounds_GPa": [40.2, 40.6], "shear_modulus_bounds_GPa": [8.4, 19.9], "universal_anisotropy_index": 6.9, "bulk_over_shear_modulus": 2.86, "young_moduli_along_x_y_z_GPa": [41.5, 80.5, 44.1], "linear_compressibilities_along_x_y_z_per_TPa": [7.46, 7.17, 10.3], "longitudinal_sound_speed_km_per_s": 4.32, "transverse_sound_speed_km_per_s": 2.11, "mean_sound_speed_km_per_s": 2.37, "debye_temperature_K": 263, "minimum_lattice_thermal_conductivity_W_per_m_K": 0.66}, "structure": {"cell": {"a": 11.56, "b": 4.328, "c": 7.961, "beta": 119.57}, "sites": [["Ba", "2a", 0, 0, 0], ["Ca", "4i", 0.1757, 0, 0.6037], ["F", "4i", 0.0165, 0, 0.6836], ["F", "4i", 0.2668, 0, 0.3993], ["F", "4i", 0.3519, 0, 0.8931]], "relaxed_in": "r²SCAN", "starting_structure": "a calculated one from the Alexandria database"}, "ground_state": {"method": "r²SCAN", "program": "dft", "energy_above_hull_meV_per_atom": 98, "magnetic_order": "none"}, "notes_on_the_results": {"notes": ["The crystal is so anisotropic that its polycrystal's shear modulus, and what follows from that, is only a rough guide."]}, "run_times": {"this_property": ["r²SCAN relaxation in a fixed cell for the elastic constants, 9 runs (9 atoms, 108 k-points): from 7 s (1 step) to 13 s (4 steps) on 16 vCPUs (AMD EPYC), summing to 90 s."]}}